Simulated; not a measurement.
{"formula": "Sc4Co3In", "space_group": "P4/mmm", "property": "magnetic ordering temperature, exchange couplings and magnons", "method": {"name": "r²SCAN linear response, with a classical Monte Carlo", "program": "The DFT code and UppASD 6.0.2"}, "notes": ["The spins are turned slightly, with all the electrons free to relax, and the energy is mapped on E = −Σ J e·e over pairs of unit vectors, so a positive J favours parallel spins.", "The Curie–Weiss temperature is much rougher than an ordering temperature, and can have the wrong sign where couplings compete.", "A coupling's neighbours are the number of such pairs that an atom of its first site has, on average.", "An element's sites are numbered as they come in the structure.", "The remaining notes are on the crystal's structure and ground state.", "r²SCAN puts the magnetic metals Cr, Fe and Co too low in energy beside many of their compounds, so one that has been made can seem unstable, most of all where that element is among its competing phases.", "r²SCAN can give a metal moments that are too large, or that the real one lacks, and can choose the wrong order."], "caution": "Some of these results are doubtful; see the notes after them.", "values": {"curie_temperature_K": 602, "mean_field_temperature_K": 798, "curie_weiss_temperature_K": 779, "model_keeps_the_order": true, "magnon_bandwidth_meV": 632, "mean_spins_by_hirshfeld_partitioning_μB": {"Co1": 1.01, "Co2": 1.15}, "chief_couplings": [{"pair": "Co1–Co2", "distance_Å": 3.19, "neighbours": 2, "J_meV": 40.6}, {"pair": "Co1–Co2", "distance_Å": 5.54, "neighbours": 8, "J_meV": -1.2}, {"pair": "Co1–Co1", "distance_Å": 3.2, "neighbours": 4, "J_meV": 24.7}, {"pair": "Co1–Co1", "distance_Å": 6.4, "neighbours": 4, "J_meV": 9.0}, {"pair": "Co1–Co1", "distance_Å": 9.6, "neighbours": 4, "J_meV": 2.5}, {"pair": "Co2–Co2", "distance_Å": 3.2, "neighbours": 4, "J_meV": 23.8}, {"pair": "Co2–Co2", "distance_Å": 6.4, "neighbours": 1, "J_meV": 21.6}, {"pair": "Co2–Co2", "distance_Å": 6.4, "neighbours": 4, "J_meV": 8.0}, {"pair": "Co2–Co2", "distance_Å": 7.18, "neighbours": 1, "J_meV": -3.3}]}, "structure": {"cell": {"a": 3.199, "c": 13.564}, "sites": [["Sc", "2g", 0, 0, 0.1147], ["Sc", "2g", 0, 0, 0.3414], ["Co", "1c", 0.5, 0.5, 0], ["Co", "2h", 0.5, 0.5, 0.2353], ["In", "1d", 0.5, 0.5, 0.5]], "relaxed_in": "r²SCAN", "starting_structure": "a guess, made by putting other elements into another crystal's structure, and relaxing or resizing it with learned potentials"}, "ground_state": {"method": "r²SCAN", "program": "dft", "energy_above_hull_meV_per_atom": 1, "magnetic_order": "ferromagnetic"}, "notes_on_the_results": {"notes": ["In this calculation it is a metal. The moments on Sc1 (0.63 μB) and Sc2 (0.32 μB) count as induced, and not as spins. Induced moments are by Hirshfeld's partitioning. The spins of Co1 and Co2 are given the atoms' own moments, by Hirshfeld's partitioning, since the DFT code's figure for the moment that turns with each is much smaller, or of the other sign. The magnons depend on that choice, and are rough.", "All of one atom's couplings add up to: Co1 +226, Co2 +193 meV. The model fades them out between 12 and 24 Å, and each sum is of the faded ones, though the chief couplings are given whole.", "In the model this order is stable against every small turn, so no spiral, canting or other order lies lower.", "Moments this small change their size as they turn, which the model leaves out, so the temperatures may be wrong by a factor of two or more.", "The magnons are from linear spin-wave theory without anisotropy, and the stiffness D of ħω = Dq² is 2420 meV Å², the geometric mean of three principal values that run from 1100 to 3600. That is an exchange stiffness A of 9.9 pJ/m. The stiffness is for the crystal's own net moment, which is 0.43 times the sum of the model's spins. With the two so far apart, neither stiffness is given as a value. The higher magnons would be broadened by the electrons' spin flips. The model holds these small moments at a fixed size, so its magnons may be far off.", "The response is on a k-mesh of 648 points, with a smearing of 0.1 eV.", "A metal's distant couplings converge slowly. In our test on 142 metals of up to 16 atoms, by the force theorem, a k-mesh 1.5 times as fine, with the couplings faded out by 36 Å, changed the mean-field temperature by a median 1%. It changed those stiffnesses and magnon speeds that we would give as values by a median 3%, and one in ten by over 14%, and it reversed the order's stability against small turns in 9 of the metals."]}, "run_times": {"this_property": ["r²SCAN single point (8 atoms, 98 k-points, spin-polarised, light settings): 10 s on 4 vCPUs (AMD EPYC).", "r²SCAN single point with exchange couplings (8 atoms, 648 k-points, spin-polarised): 3.2 min on 8 vCPUs (Intel Xeon).", "UppASD, classical Heisenberg Monte Carlo temperature scan with the model's ground state and spin waves (3 spins and 1,883 couplings per cell, supercells of some thousands of spins): 8.0 min on 4 vCPUs (AMD EPYC).", "Together these used 58 vCPU-minutes."]}}